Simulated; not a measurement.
{"formula": "BaCr2(P2O7)2", "space_group": "P-1", "property": "relaxed structure and formation energy", "method": {"name": "r²SCAN+U (U = 1 eV on Cr)", "program": "dft", "known_error": "On oxides and halides with a U in our tests, it missed measured formation enthalpies by 0.03 eV per atom and volumes by 1% on average. Its competing phases and elements may have used any of our builds. Put on one zero, their energies agreed within 0.13 meV per atom in nine of ten, but about one magnetic run in fifty ended in another state."}, "notes": ["A learned potential took the relaxation's first steps, and DFT finished it. No distortion of lower symmetry was looked for, except any that an order of spins or orbitals brings, so the crystal may be unstable against one.", "The hull is built from a list of measured and predicted phases of these elements, in the same method. Most of those were relaxed by a learned potential and then loosely by DFT, which in a few left the potential's cell as it was.", "The energies of the metals with a U, and of O₂, F₂ and Cl₂, each have a shift that is fitted to measured formation enthalpies.", "A label such as P1 counts that element's sites, in the structure's order.", "The formation energy is relative to bcc Ba, Cr's fitted energy, black P (measured enthalpies usually start from red P or else from white P, which lies higher) and O₂'s fitted energy.", "Our list of phases has no other structure of this formula, so none was compared.", "Its gap is called direct or indirect in the zone of the magnetic cell, which is twice as large as the crystal's primitive cell and folds its bands.", "In our tests on oxides, the gap in r²SCAN with a U missed measured ones by 0.5 eV on average, and was about as often too wide as too narrow.", "r²SCAN+U can choose the wrong magnetic order, or give one to a crystal that really has none."], "structure": {"cell": {"a": 6.151, "b": 6.2, "c": 7.812, "alpha": 96.53, "beta": 101.63, "gamma": 105.53}, "sites": [["Ba", "1a", 0, 0, 0], ["Cr", "2i", 0.3746, 0.6916, 0.2263], ["P", "2i", 0.181, 0.4619, 0.805], ["P", "2i", 0.4822, 0.2471, 0.3355], ["O", "2i", 0.0685, 0.684, 0.2703], ["O", "2i", 0.2138, 0.6395, 0.9675], ["O", "2i", 0.2574, 0.6019, 0.6559], ["O", "2i", 0.3156, 0.3649, 0.2386], ["O", "2i", 0.3297, 0.3028, 0.8398], ["O", "2i", 0.4314, 0.0193, 0.2155], ["O", "2i", 0.4664, 0.2329, 0.5226]], "relaxed_in": "r²SCAN+U (U = 1 eV on Cr)", "before_relaxation": {"source": "a calculated one from the Materials Project", "space_group": "P-1", "cell": {"a": 6.253, "b": 6.283, "c": 7.978, "alpha": 96.61, "beta": 101.52, "gamma": 105.9}, "sites": [["Ba", "1a", 0, 0, 0], ["Cr", "2i", 0.3746, 0.6887, 0.2289], ["P", "2i", 0.1828, 0.4623, 0.8056], ["P", "2i", 0.4858, 0.2429, 0.3347], ["O", "2i", 0.066, 0.6812, 0.2671], ["O", "2i", 0.2202, 0.6359, 0.9698], ["O", "2i", 0.2556, 0.6063, 0.6597], ["O", "2i", 0.3191, 0.3608, 0.2433], ["O", "2i", 0.3261, 0.2996, 0.8321], ["O", "2i", 0.4312, 0.0164, 0.2136], ["O", "2i", 0.4764, 0.2268, 0.5199]]}}, "values": {"formation_energy_eV_per_atom": -2.664, "energy_above_hull_meV_per_atom": 0, "band_gap_eV": 3.58, "gap_is_direct": true, "least_direct_gap_eV": 3.58, "density_g_per_cm3": 3.54, "volume_Å3_per_atom": 13.18, "magnetic_order": "antiferromagnetic", "kind_of_order_is_decided_in_this_method": true, "net_moment_μB_per_formula_unit": 0.0, "dimensions_of_bonding": 3, "is_polar": false, "nearest_neighbours_Å": {"P–O": 1.5, "Cr–O": 1.95, "Ba–O": 2.76}, "neighbours": {"Ba": "10 O at 2.76 to 3.08 Å", "Cr": "6 O at 1.95 to 2.01 Å [CrO₆ octahedron, angles 85 to 95°]", "P1 and P2": "4 O at 1.50 to 1.61 Å", "O1, O2, O4, O5 and O6": "1 P at 1.51 to 1.54 Å, 1 Cr at 1.97 to 2.01 Å (P–O–Cr 128 to 141°) and 1 Ba at 2.76 to 3.08 Å", "O3": "2 P at 1.60 and 1.61 Å (125° apart)", "O7": "1 P at 1.50 Å and 1 Cr at 1.95 Å (P–O–Cr 148°)"}, "shortest_distances_of_other_pairs_Å": {"Ba–P": 3.4, "Ba–Cr": 3.69}, "lowest_mixture_of_other_formulas": [{"formula": "Cr2P4O13", "space_group": "P2_1/c", "share_of_atoms": 0.452, "formation_energy_eV_per_atom": -2.445, "structure_is_from": "the Materials Project"}, {"formula": "CrPO4", "space_group": "Imma", "share_of_atoms": 0.286, "formation_energy_eV_per_atom": -2.47, "structure_is_from": "the Materials Project"}, {"formula": "Ba2P2O7", "space_group": "Pnma", "share_of_atoms": 0.262, "formation_energy_eV_per_atom": -3.112, "structure_is_from": "the Materials Project"}], "energy_above_that_mixture_meV_per_atom": -37}, "notes_on_the_results": {"notes": ["Through its 10 O, Ba shares faces with 2 Cr, edges with 4 P, and corners with 4 Cr and 2 P. Through its 6 O, Cr shares a face with 1 Ba, and corners with 2 Ba and 6 P. Through its 4 O, P1 shares an edge with 1 Ba, and corners with 1 Ba, 3 Cr and 1 P (P–O–P 125°). Through its 4 O, P2 shares an edge with 1 Ba, and corners with 3 Cr and 1 P (P–O–P 125°).", "Occupations of the d shells' natural orbitals, out of 1 for each spin, with U = 1 eV on Cr: Cr, majority 0.98 × 2, 0.97, 0.27 × 2 and minority 0.22 × 2, 0.08 × 3."]}, "run_times": {"relaxation_and_ground_state": ["The learned potential PET-OMat, first guess at the structure, which DFT may not use (21 atoms): 13 s on 4 vCPUs (Intel Xeon).", "r²SCAN+U single point, 2 runs (21 atoms, 45 k-points): 15 s (light settings) and 27 s (spin-polarised) on 4 vCPUs.", "r²SCAN+U single point, 20 runs (spin-polarised, light settings): from 8 s (21 atoms, 45 k-points) to 16 s (42 atoms, 24 k-points) on 16 vCPUs (AMD EPYC), summing to 4.1 min.", "r²SCAN+U single point, 2 runs (spin-polarised): 3 s (21 atoms, 144 k-points) and 4 s (42 atoms, 72 k-points) on one H100 GPU.", "r²SCAN+U relaxation (21 atoms, 45 k-points, spin-polarised, 6 steps): 33 s on 4 vCPUs (AMD EPYC 9R45).", "r²SCAN+U single point with band energies, 2 runs (42 atoms, 72 k-points, spin-polarised): 27 s (bands at 9 k-points) and 48 s (bands at 78 k-points) on 16 vCPUs (AMD EPYC).", "Together these used 92 vCPU-minutes and 7 s of an H100."]}}